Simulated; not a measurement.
{"formula": "Pa3P4", "space_group": "I-43d", "property": "optical response and colour of a metal", "method": {"name": "r²SCAN", "program": "dft", "known_error": "In our tests on 21 metals, its reflectance near 633 nm missed the measured one by 4 percentage points in the median, but by 19 to 28 in copper, TiN and AuAl₂, and in an earlier test by 38 in VN."}, "notes": ["The spectrum is that of independent particles, without local fields or spin–orbit coupling. The free electrons' damping isn't calculated, but taken as 0.1 eV. The transitions between bands are smeared by 0.1 eV, and their lifetimes, which would smooth peaks and dips, are left out.", "A reflectance is a flat surface's at normal incidence, and the colour is that of its mirror reflection in daylight. They and ε are means over polarisations. The film is free-standing and has that mean ε, and the sunlight is AM1.5G. The sphere is far smaller than the wavelength, and a value for a range is a mean over photon energy.", "Correlation, which makes the electrons of a narrow f band heavier, is left out, so the real plasma energies are probably lower. r²SCAN misplaces the f levels of Pa, so the transitions from or to them are unreliable.", "The lowest plasmon is taken as the first energy at which ε₁ rises through zero with an ε₂ under 2, or under 5 if that zero is sharp. The strongest peak of energy loss can lie far higher. Over 8 eV ε₁ often grazes zero, so the plasmon can be many eV wide, and another zero could have counted. Its energy hasn't been tested against measurement.", "The remaining notes are on the crystal's structure and ground state.", "Few compounds of Pa have been made, so a missing competing phase is likelier than usual.", "DFT can miss strong correlation in the 5f bands of protactinium, so the real states at the Fermi level may be quite different."], "values": {"unscreened_plasma_energy_of_free_electrons_eV": 2.32, "lowest_plasmon_eV": 17.82, "interband_onset_eV": null, "reflectance_percent": {"450 nm": 49, "550 nm": 52, "633 nm": 45, "650 nm": 44}, "permittivity_at_633_nm": {"ε1": 17, "ε2": 14}, "interband_ε2": {"0.5 eV": 44, "0.75 eV": 18, "1 eV": 9.6, "1.25 eV": 15, "1.5 eV": 12, "2 eV": 15, "3 eV": 15, "5 eV": 11}, "colour_CIELAB": {"L*": 76, "a*": -6, "b*": 1, "C*": 6}, "sunlight_absorbed_by_an_opaque_piece_percent": 52, "daylight_through_a_10_nm_film_percent": 19, "absorption_of_a_small_sphere_in_water_um2_per_um3": {"400 to 700 nm": 10, "700 to 1350 nm": 5.4}, "mean_interband_ε2_from_800_to_2500_nm": 17}, "structure": {"cell": {"a": 8.293}, "sites": [["Pa", "12a", 0.375, 0, 0.25], ["P", "16c", 0.0788, 0.0788, 0.0788]], "relaxed_in": "r²SCAN", "starting_structure": "a measured one from the Crystallography Open Database"}, "ground_state": {"method": "r²SCAN", "program": "dft", "energy_above_hull_meV_per_atom": 0, "magnetic_order": "none"}, "notes_on_the_results": {"notes": ["The mean ε₁ first rises through zero at 0.93 eV, but with an ε₂ of 11 that is too damped to count as a plasmon. The lowest zero that is sharp, or has little loss, is the plasmon at 17.82 eV.", "Up to 8 eV, the mean ε₂ of the transitions between bands has a local peak of 26 at 2.4 eV. It is already over 1 at 0.3 eV, the lowest energy that is looked at, so no onset is given. A clear window, in which it stays under 1 just above the plasmon, is looked for only where the plasmon lies under 5 eV.", "Between 0.5 and 5 eV, a small sphere of it in water absorbs with its most prominent peak at 0.92 eV, where its cross-section for each volume is 8.2 μm² per μm³ and ε is −0.64 + 11i. By 5 eV that cross-section has risen further, to 36. The sphere's plasmon needs ε₁ near −3.5 and a small ε₂."]}, "run_times": {"this_property": ["r²SCAN single point with independent-particle optics (14 atoms, 6×6×6 k-mesh, 154 empty bands): 22 min on 4 vCPUs (Intel Xeon)."]}}